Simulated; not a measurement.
{"formula": "MnCr2O4", "space_group": "Pnma", "property": "band gap", "method": {"name": "HSE06, without phonons or spin–orbit coupling", "program": "dft", "known_error": "In our tests on 44 magnetic insulators of 3d metals, HSE06 missed the measured gap, mostly an edge of absorption, by 0.7 eV on average, and was usually too wide."}, "notes": ["Whether the gap is direct is judged in the zone of the magnetic cell, which is twice as large as the crystal's primitive cell and folds its bands.", "Excitations within a partly filled d shell can absorb light far below this gap.", "The remaining notes are on the crystal's structure and ground state.", "r²SCAN+U can choose the wrong magnetic order, or give one to a crystal that really has none."], "structure": {"cell": {"a": 8.993, "b": 2.902, "c": 10.441}, "sites": [["Mn", "4c", 0.2422, 0.25, 0.1583], ["Cr", "4c", 0.0552, 0.25, 0.3832], ["Cr", "4c", 0.0903, 0.25, 0.9008], ["O", "4c", 0.0903, 0.25, 0.5712], ["O", "4c", 0.3014, 0.25, 0.8308], ["O", "4c", 0.3818, 0.25, 0.5345], ["O", "4c", 0.4582, 0.25, 0.2843]], "relaxed_in": "r²SCAN+U (U = 1.7 eV on Mn and 1 eV on Cr)", "starting_structure": "a calculated one from the Open Quantum Materials Database"}, "values": {"band_gap_eV": 4.39, "gap_type": "indirect", "least_direct_gap_eV": 4.45, "sizes_of_the_largest_moments_within_atomic_spheres_μB": {"Mn": 4.3, "Cr": 2.43}}, "measured": ["Measured on MnCr2O4 (Fd-3m): band gap 2.5 eV (single crystal, 10 K, optical conductivity onset from reflectivity)."], "ground_state": {"method": "r²SCAN+U", "program": "dft", "energy_above_hull_meV_per_atom": 75, "band_gap_eV": 3.01, "magnetic_order": "antiferromagnetic"}, "notes_on_the_results": {"notes": ["The remaining notes are on the crystal's structure and ground state.", "The crystal lies 75 meV per atom above another structure of this formula, a measured one (COD 9012051) in space group Fd-3m."]}, "run_times": {"this_property": ["HSE06 single point with band energies (56 atoms, 16 k-points, bands at 6 k-points, spin-polarised): 2.7 min on 32 vCPUs (Intel Xeon)."]}}